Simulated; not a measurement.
{"formula": "Rb2NpTa3O12", "space_group": "R-3m", "property": "relaxed structure and formation energy", "method": {"name": "r²SCAN", "program": "dft", "known_error": "On compounds of Pa to Cm in our tests, with or without rVV10, it missed over 50 measured formation enthalpies by 0.07 to 0.08 eV per atom and 147 volumes by 2.2% on average."}, "notes": ["A learned potential took the relaxation's first steps, and DFT finished it. No distortion of lower symmetry was looked for, except any that an order of spins or orbitals brings, so the crystal may be unstable against one.", "The values with spin–orbit coupling rest on a further run, with no atom moved. All the others leave it out. With Pa to Cm we haven't tested the coupling's effect on the formation energy against measurement, and it can differ much between functionals and between programs.", "The hull is built from a list of measured and predicted phases of these elements, in the same method. Most of those were relaxed by a learned potential and then loosely by DFT, which in a few left the potential's cell as it was.", "In our tests the cohesive energies of 22 transition metals missed by 0.4 eV per atom on average, and a compound carries its elements' errors in proportion.", "In our tests the cohesive energies of Th to Cm missed by up to 1 eV per atom.", "A label such as O1 counts that element's sites, in the structure's order.", "The formation energy is relative to bcc Rb, α-Np, bcc Ta and O₂ molecules.", "Our list of phases has no other structure of this formula, so none was compared.", "Neptunium has no stable isotope, so this crystal is radioactive.", "Where empty 5f levels set the gap, that in r²SCAN can be far narrower than a hybrid functional's, and we haven't tested it against measurement.", "With spin–orbit coupling a gap in r²SCAN is usually too narrow, so it needn't be nearer the real one than the gap without."], "structure": {"cell": {"a": 7.39, "c": 18.759}, "sites": [["Rb", "6c", 0, 0, 0.3941], ["Np", "3a", 0, 0, 0], ["Ta", "9d", 0.5, 0, 0.5], ["O", "18h", 0.1255, 0.8745, 0.185], ["O", "18h", 0.1276, 0.8724, 0.9379]], "relaxed_in": "r²SCAN", "before_relaxation": {"source": "a calculated one from the Alexandria database", "space_group": "R-3m", "cell": {"a": 7.464, "c": 18.922}, "sites": [["Rb", "6c", 0, 0, 0.3917], ["Np", "3a", 0, 0, 0], ["Ta", "9d", 0.5, 0, 0.5], ["O", "18h", 0.1251, 0.8749, 0.185], ["O", "18h", 0.1274, 0.8726, 0.9378]]}}, "values": {"formation_energy_eV_per_atom": -2.865, "energy_above_hull_meV_per_atom": 33, "cohesive_energy_eV_per_atom": 6.41, "band_gap_eV": 0.94, "gap_is_direct": true, "least_direct_gap_eV": 0.94, "density_g_per_cm3": 6.42, "volume_Å3_per_atom": 16.43, "magnetic_order": "none", "formation_energy_with_spin_orbit_eV_per_atom": -2.887, "band_gap_with_spin_orbit_eV": 0.79, "least_direct_gap_with_spin_orbit_eV": 0.79, "dimensions_of_bonding": 3, "is_polar": false, "nearest_neighbours_Å": {"Ta–O": 1.96, "Np–O": 2.01, "Rb–O": 3.13}, "neighbours": {"Rb": "15 O at 3.13 to 3.73 Å [3 more O at 4.24 Å]", "Np": "6 O at 2.01 Å [NpO₆ octahedron]", "Ta": "6 O (4 at 1.96 and 2 at 2.02 Å) [TaO₆ octahedron]", "O1": "2 Ta at 1.96 Å (142° apart) and 2 Rb at 3.13 and 3.54 Å", "O2": "1 Np at 2.01 Å, 1 Ta at 2.02 Å and 3 Rb (1 at 3.50 and 2 at 3.73 Å)"}, "shortest_distances_of_other_pairs_Å": {"Ta–Ta": 3.69, "Np–Ta": 3.78, "Rb–Rb": 3.97}, "lowest_mixture_of_other_formulas": [{"formula": "RbTa5O13", "space_group": "Pbcm", "share_of_atoms": 0.422, "formation_energy_eV_per_atom": -3.065, "structure_is_by_analogy": true}, {"formula": "Rb2Np2O7", "space_group": "Imma", "share_of_atoms": 0.306, "formation_energy_eV_per_atom": -2.879, "structure_is_by_analogy": true}, {"formula": "Rb3Ta5O14", "space_group": "Pnma", "share_of_atoms": 0.244, "formation_energy_eV_per_atom": -2.962, "structure_is_from": "the Materials Project"}, {"formula": "O2", "space_group": "C2/m", "share_of_atoms": 0.028, "formation_energy_eV_per_atom": -0.028, "structure_is_from": "the Materials Project"}], "energy_above_that_mixture_meV_per_atom": 33}, "notes_on_the_results": {"notes": ["Through its 6 O, Np shares corners with 6 Ta. Through its 6 O, Ta shares corners with 2 Np and 4 Ta (Ta–O–Ta 142°). That count leaves out Rb.", "No moments survive from a start with parallel spins.", "The band gap is direct, at a point near k = (0.08, 0.06, 1.45). The conduction bands are as low at Γ, to within 0.01 eV. Here k is in the reciprocal axes of the conventional cell."]}, "run_times": {"relaxation_and_ground_state": ["The learned potential PET-OMat, first guess at the structure, which DFT may not use (18 atoms): 5 s on 4 vCPUs (AMD EPYC).", "r²SCAN single point, 4 runs (18 atoms): from 16 s (50 k-points) to 39 s (3×3×3 k-mesh, spin-polarised) on 4 vCPUs (Intel Xeon), summing to 1.8 min.", "r²SCAN single point (18 atoms, 3×3×3 k-mesh, spin-polarised): 16 s on 16 vCPUs (AMD EPYC).", "r²SCAN relaxation (18 atoms, 4×4×4 k-mesh, 4 steps): 23 s on 16 vCPUs (Intel Xeon).", "r²SCAN single point with band energies, 3 runs (18 atoms, 108 k-points): from 9 s (bands at 38 k-points) to 17 s (bands at 40 k-points) on 16 vCPUs (Intel Xeon), summing to 37 s.", "r²SCAN+SOC single point with band energies, 2 runs (18 atoms, 50 k-points): 63 s (bands at 11 k-points) and 5.0 min (with a search for the band edges over many further k-points) on 16 vCPUs (Intel Xeon).", "Together these used 2.1 vCPU-hours."]}}